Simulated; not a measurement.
{"formula": "Sr4GeN4", "space_group": "P2_1/c", "property": "spin–orbit splittings at the band edges", "method": {"name": "r²SCAN with spin–orbit coupling", "program": "dft", "known_error": "In our tests on 11 semiconductors with no atom heavier than tellurium, r²SCAN's split-off energies were typically 5% under the measured ones (in Carrier and Wei, arXiv:cond-mat/0403409), while its gaps are usually too narrow, and its spin splittings have had only one test against measurement (Sakano et al., arXiv:1205.3005)."}, "notes": ["The bands, and so the gap, were made self-consistent with spin–orbit coupling, with no atom moved.", "The crystal has an inversion, which with time reversal keeps every level twofold, so no band's spins are split.", "Coordinates of k are in the reciprocal axes of the conventional cell.", "The remaining notes are on the crystal's structure and ground state.", "The gap in r²SCAN is typically 20 to 30% too narrow, by our tests."], "caution": "The crystal's structure or ground state is in some doubt; see the notes after the results.", "values": {"r²SCAN_gap_without_the_coupling_eV": 1.22, "r²SCAN_gap_with_the_coupling_eV": 1.22, "valence_top_at": "zone-boundary point k = (0.5, 0, 0)", "conduction_bottom_at": "Γ", "valence_spin_splitting_meV": 0, "valence_spin_splitting_coefficient_α_eV_Å": 0, "conduction_spin_splitting_meV": 0, "conduction_spin_splitting_coefficient_α_eV_Å": 0}, "structure": {"cell": {"a": 9.773, "b": 6.408, "c": 11.683, "beta": 115.85}, "sites": [["Sr", "4e", 0.044, 0.081, 0.3753], ["Sr", "4e", 0.1548, 0.0792, 0.151], ["Sr", "4e", 0.3547, 0.6489, 0.2291], ["Sr", "4e", 0.4198, 0.2445, 0.4568], ["Ge", "4e", 0.2314, 0.6468, 0.4483], ["N", "4e", 0.0934, 0.7469, 0.511], ["N", "4e", 0.1644, 0.0708, 0.824], ["N", "4e", 0.2987, 0.6211, 0.884], ["N", "4e", 0.3979, 0.5299, 0.6047]], "relaxed_in": "r²SCAN", "starting_structure": "a calculated one from the Open Quantum Materials Database"}, "ground_state": {"method": "r²SCAN", "program": "dft", "energy_above_hull_meV_per_atom": 0, "magnetic_order": "none"}, "notes_on_the_results": {"notes": ["Without the coupling, neither edge is a threefold level that lies clear of the other bands, so no split-off energy is given.", "The remaining notes are on the crystal's structure and ground state.", "Learned potentials relaxed some other structures of this formula and put them higher, and DFT didn't calculate them, so one may still be lower."]}, "run_times": {"this_property": ["r²SCAN+SOC single point with band energies (36 atoms, 18 k-points, with a search for the band edges over many further k-points): 49 s on 16 vCPUs (AMD EPYC)."]}}